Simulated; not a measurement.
{"formula": "Tl2Cr3Se6", "space_group": "C2/m", "property": "relaxed structure and formation energy", "method": {"name": "r²SCAN", "program": "our DFT code", "known_error": "On magnetic metals in our tests, it missed measured formation enthalpies by 0.08 eV per atom and volumes by 2% on average. Its competing phases and elements may have used any of our builds. Put on one zero, their energies agreed within 0.13 meV per atom in nine of ten, but about one magnetic run in fifty ended in another state."}, "notes": ["A learned potential took the relaxation's first steps, and DFT finished it. No distortion of lower symmetry was looked for, except any that an order of spins or orbitals brings, so the crystal may be unstable against one.", "The values with spin–orbit coupling rest on a further run, with no atom moved and the spins started along c. All the others leave it out. In our tests on six compounds, our DFT code and VASP differed by 0.01 eV per atom on average in the coupling's effect on the formation energy.", "The hull is built from a list of measured and predicted phases of these elements, in the same method. Most of those were relaxed by a learned potential and then loosely by DFT, which in a few left the potential's cell as it was.", "In our tests the cohesive energies of 22 transition metals missed by 0.4 eV per atom on average, and a compound carries its elements' errors in proportion.", "Without spin–orbit coupling, which lowers free atoms of Tl, Pb, Bi and Po, the cohesive energy is too high.", "The states at the Fermi level are averaged over about 0.1 eV.", "A label such as Cr1 counts that element's sites, in the structure's order.", "The formation energy is relative to hcp Tl, antiferromagnetic bcc Cr and trigonal Se.", "Our list of phases has no other structure of this formula, so none was compared.", "Without a U, r²SCAN can turn an insulating sulfide or selenide with moments into a metal, as r²SCAN did GaV₄S₈ in our tests, though most such metals had no gap in HSE06 either.", "r²SCAN can give a metal moments that are too large, or that the real one lacks, and can choose the wrong order."], "values": {"formation_energy_eV_per_atom": -0.728, "energy_above_hull_meV_per_atom": 1, "cohesive_energy_eV_per_atom": 3.44, "band_gap_eV": 0.0, "states_at_fermi_level_per_eV_per_atom": 0.28, "unenhanced_sommerfeld_coefficient_mJ_per_K2_per_mol_of_atoms": 0.67, "density_g_per_cm3": 6.42, "volume_Å3_per_atom": 24.41, "magnetic_order": "ferromagnetic", "kind_of_order_is_decided_in_this_method": true, "net_moment_μB_per_formula_unit": 8.3, "formation_energy_with_spin_orbit_eV_per_atom": -0.705, "band_gap_with_spin_orbit_eV": 0.0, "states_at_fermi_level_with_spin_orbit_per_eV_per_atom": 0.27, "dimensions_of_bonding": 3, "is_polar": false, "nearest_neighbours_Å": {"Cr–Se": 2.52, "Tl–Se": 3.19}, "neighbours": {"Tl": "6 Se (2 at 3.19, 2 at 3.20 and 2 at 3.21 Å) and 3 Tl (1 at 3.68 and 2 at 3.74 Å)", "Cr1": "6 Se (2 at 2.54 and 4 at 2.55 Å) [CrSe₆ octahedron, angles 86 to 94°]", "Cr2": "6 Se (2 at 2.52, 2 at 2.55 and 2 at 2.57 Å) [CrSe₆ octahedron, angles 84 to 95°]", "Se1": "3 Cr (1 at 2.54 and 2 at 2.57 Å) and 2 Tl at 3.19 Å", "Se2": "3 Cr (1 at 2.52 and 2 at 2.55 Å) and 2 Tl at 3.20 and 3.21 Å"}, "shortest_distances_of_other_pairs_Å": {"Cr–Cr": 3.68}, "lowest_mixture_of_other_formulas": [{"formula": "TlCr3Se5", "space_group": "C2/m", "share_of_atoms": 0.818, "formation_energy_eV_per_atom": -0.808, "structure_is_from": "the Materials Project"}, {"formula": "TlSe", "space_group": "I4/mcm", "share_of_atoms": 0.182, "formation_energy_eV_per_atom": -0.377, "structure_is_from": "the Materials Project"}], "energy_above_that_mixture_meV_per_atom": 1}, "structure": {"cell": {"a": 6.436, "b": 11.183, "c": 7.779, "beta": 106.44}, "sites": [["Tl", "4g", 0, 0.1645, 0], ["Cr", "2c", 0, 0, 0.5], ["Cr", "4h", 0, 0.3296, 0.5], ["Se", "4i", 0.2724, 0, 0.3192], ["Se", "8j", 0.2296, 0.1663, 0.6837]], "relaxed_in": "r²SCAN", "before_relaxation": {"source": "a calculated one, made by putting other elements into a structure from the Materials Project or the Crystallography Open Database and relaxing it with the learned potential PET-OMat", "space_group": "C2/m", "cell": {"a": 6.452, "b": 11.178, "c": 7.869, "beta": 106.08}, "sites": [["Tl", "4g", 0, 0.1656, 0], ["Cr", "2c", 0, 0, 0.5], ["Cr", "4h", 0, 0.3306, 0.5], ["Se", "4i", 0.2741, 0, 0.3215], ["Se", "8j", 0.2281, 0.1662, 0.6804]]}}, "notes_on_the_results": {"notes": ["Through its 6 Se, Tl shares edges with 3 Tl and 6 Cr, and corners with 6 Cr. Through its 6 Se, each Cr shares edges with 4 Tl and 6 Cr, and corners with 4 Tl.", "The relaxed crystal is itself among the listed phases, one from Alexandria.", "Its electrons could fill whole bands, but these overlap the next by at least 1.06 eV."]}, "run_times": {"relaxation_and_ground_state": ["The learned potential PET-OMat, first guess at the structure, which DFT may not use (11 atoms): 7 s on 4 vCPUs (Intel Xeon).", "Our DFT code, r²SCAN single point, 2 runs (11 atoms): 19 s (40 k-points, spin-polarised) and 22 s (180 k-points, light settings) on 4 vCPUs (Intel Xeon).", "Our DFT code, r²SCAN single point, 15 runs (spin-polarised, light settings): from 8 s (11 atoms, 180 k-points) to 53 s (22 atoms, 90 k-points) on 16 vCPUs, summing to 5.5 min.", "Our DFT code, r²SCAN relaxation, 5 runs (spin-polarised): from 43 s (11 atoms, 384 k-points, 4 steps) to 2.9 min (44 atoms, 128 k-points, 4 steps) on 16 vCPUs, summing to 6.6 min.", "Our DFT code, r²SCAN single point with band energies (11 atoms, 8×8×8 k-mesh, bands at 227 k-points, spin-polarised): 59 s on 16 vCPUs (AMD EPYC).", "Our DFT code, r²SCAN single point with density of states (11 atoms, 80 k-points, 640-point k-mesh for the density of states, spin-polarised): 28 s on 16 vCPUs (AMD EPYC).", "Our DFT code, r²SCAN+SOC single point with density of states (11 atoms, 80 k-points, 640-point k-mesh for the density of states): 2.9 min on 16 vCPUs (Intel Xeon).", "Together these used 4.4 vCPU-hours."]}}